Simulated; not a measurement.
{"formula": "RbVO2(SeO4)·3H2O", "space_group": "P2_1", "property": "Seebeck coefficient against doping and temperature", "of": {"carriers": "electrons"}, "method": {"name": "Boltzmann equation at a constant relaxation time, on r²SCAN's bands with spin–orbit coupling", "program": "The DFT code and BoltzTraP2 26.3.1", "known_error": "In our only tests with gaps over 1 eV in r²SCAN, on three oxides and TiCoSb, whose gaps reach 2.2 eV, it fell short of all 14 measured coefficients, typically by a third. Our checks add no k-points between the lines that a note describes, so a value can occasionally be off by several times what they show, above all where many bands cross near an edge, as in a supercell."}, "notes": ["Each mass is that of one parabolic band with as many electrons and the same conductivity or Seebeck coefficient.", "While one sign of carrier conducts, the coefficient depends on how the relaxation time changes with energy, and not on its length. The second set of values has scattering in proportion to the density of states, which in doped crystals missed measurements by more, nearly always falling short, and sometimes had the wrong sign.", "Doping only moves the Fermi level in the static crystal's bands, which is crude at 10²¹ per cm³. Phonon drag and polarons are left out, and whether the crystal can be so doped or so heated isn't calculated.", "The remaining notes are on the crystal's structure and ground state.", "In a chromate or an alkali metal's vanadate, the gap in r²SCAN can be too wide, as four were by 15 to 23% in our tests."], "caution": "Some of these results are doubtful; see the notes after them.", "values": {"net_doping_per_cm3": [1e+18, 1e+19, 1e+20, 1e+21], "seebeck_coefficient_microvolt_per_K": {"300 K": [-742, -544, -346, -150], "600 K": [-784, -586, -387, -184], "900 K": [-798, -599, -400, -196]}, "seebeck_coefficient_with_scattering_by_density_of_states_microvolt_per_K": {"300 K": [-737, -539, -344, -173], "600 K": [-808, -609, -411, -211], "900 K": [-819, -620, -421, -216]}, "seebeck_coefficient_by_axis_microvolt_per_K": {"best conducting": {"300 K": [-747, -549, -351, -153], "600 K": [-787, -589, -390, -186], "900 K": [-800, -601, -402, -197]}, "second": {"300 K": [-677, -478, -280, null], "600 K": [null, null, null, null], "900 K": [null, null, null, null]}, "third": {"300 K": [-657, -458, -259, -50], "600 K": [-697, -498, -299, -90], "900 K": [-720, -522, -323, -116]}}, "conductivity_over_relaxation_time_1e18_per_ohm_m_s": {"300 K": [0.0074, 0.074, 0.74, 7.3], "600 K": [0.007, 0.07, 0.7, 6.9], "900 K": [0.0066, 0.066, 0.65, 6.4]}, "conductivity_over_relaxation_time_by_axis_1e18_per_ohm_m_s": {"best conducting": {"300 K": [0.021, 0.21, 2.1, 21], "600 K": [0.02, 0.2, 2.0, 20], "900 K": [0.019, 0.19, 1.9, 19]}, "second": {"300 K": [0.00094, 0.0094, 0.091, null], "600 K": [null, null, null, null], "900 K": [null, null, null, null]}, "third": {"300 K": [0.00063, 0.0063, 0.059, 0.34], "600 K": [0.00029, 0.0029, 0.028, 0.2], "900 K": [0.00019, 0.0018, 0.018, 0.14]}}, "fermi_level_above_the_conduction_band_bottom_eV": {"300 K": [-0.16, -0.1, -0.04, 0.03], "600 K": [-0.37, -0.25, -0.13, 0.01], "900 K": [-0.58, -0.41, -0.23, -0.03]}, "conductivity_mass_in_electron_masses": {"300 K": [3.8, 3.8, 3.8, 3.9], "600 K": [4.0, 4.0, 4.0, 4.1], "900 K": [4.3, 4.3, 4.3, 4.4]}, "seebeck_mass_in_electron_masses": {"300 K": [6.8, 6.8, 6.8, 6.1], "600 K": [4.8, 4.7, 4.7, 4.2], "900 K": [3.5, 3.5, 3.5, 3.1]}, "highest_power_factor_over_relaxation_time_1e10_W_per_m_K2_s": {"300 K": 17, "600 K": 23, "900 K": 24}, "doping_at_that_power_factor_per_cm3": {"300 K": 7e+20, "600 K": 1e+21, "900 K": 1e+21}, "seebeck_coefficient_at_that_power_factor_microvolt_per_K": {"300 K": -176, "600 K": -187, "900 K": -196}, "gap_of_these_bands_eV": 3.25}, "structure": {"cell": {"a": 6.376, "b": 9.924, "c": 6.855, "beta": 108.15}, "sites": [["Rb", "2a", 0.1795, 0.0012, 0.1766], ["V", "2a", 0.1239, 0.3469, 0.3886], ["H", "2a", 0.0258, 0.114, 0.6453], ["H", "2a", 0.1872, 0.6162, 0.2774], ["H", "2a", 0.2771, 0.5522, 0.6913], ["H", "2a", 0.3201, 0.4205, 0.8134], ["H", "2a", 0.3925, 0.6782, 0.0878], ["H", "2a", 0.4739, 0.203, 0.6876], ["Se", "2a", 0.4188, 0.8511, 0.7336], ["O", "2a", 0.047, 0.297, 0.1531], ["O", "2a", 0.066, 0.5594, 0.294], ["O", "2a", 0.1655, 0.8778, 0.5705], ["O", "2a", 0.1863, 0.2073, 0.5236], ["O", "2a", 0.2191, 0.4607, 0.6898], ["O", "2a", 0.3773, 0.7112, 0.2157], ["O", "2a", 0.4313, 0.401, 0.415], ["O", "2a", 0.4525, 0.6916, 0.7909], ["O", "2a", 0.4686, 0.9469, 0.9338]], "relaxed_in": "r²SCAN", "starting_structure": "a calculated one from the Materials Project"}, "ground_state": {"method": "r²SCAN", "program": "dft", "energy_above_hull_meV_per_atom": 1, "magnetic_order": "none"}, "notes_on_the_results": {"notes": ["The bands have a gap of 3.25 eV, against a gap of 3.25 eV without spin–orbit coupling.", "Within 0.3 eV of their bottom, the conduction bands have minima at the zone-boundary point k = (0.5, 0, 0) (one valley) and at the zone-boundary point k = (0.5, 0.5, 0) (one valley, 0.03 eV higher). Here k is in the reciprocal axes of the conventional cell. Valleys with a barrier of under 15 meV between them count as one. Where two bands cross, the interpolation can make the crossing look like a valley.", "The sums count the calculated bands' states within 1.2 eV of the band edges, with BoltzTraP2's limit on the Fermi function's argument (fd._FD_XMAX) set to 60. For the second set, our script finds the mean squared velocity at each energy in bins of 0.005 meV, on up to eight randomly shifted k-meshes.", "BoltzTraP2 interpolated the bands from 294 k-points that symmetry leaves distinct, and misses further points near the edges by about 1 meV. The crystal's lattice planes lie up to 9.9 Å apart, so each k-point near a band edge was put on a line of 12 across the zone, at right angles to those planes. As a check, the sums were repeated with lines of half as many, and with a Fourier series that is smoother from one line to the next, each time with other random shifts. That changes the given tables of Seebeck coefficients and conductivities by 5% or less, with a coefficient's size taken as at least 86 μV/K and at most 500. Any that it changes by over 5%, or doesn't give, is null, as is an axis's coefficient wherever its conductivity is. So is any mass or power factor that rests on one, or itself changes by over 10%, or whose best doping isn't settled.", "The values without an axis are for grains of all orientations side by side. In so low a symmetry the axes are the conductivity's principal ones, which are found anew at each doping and temperature. It can conduct under 5% as well along the second and along the third as it does at best, so the coefficient there is of little use.", "The highest power factor is sought among the dopings of 10¹⁷ to 10²¹ per cm³ that give the coefficient the carriers' own sign, and leave the Fermi level within 0.5 eV of the gap. At 900 K it is still rising at one of those limits."]}, "run_times": {"this_property": ["r²SCAN+SOC single point with band energies, 2 runs (36 atoms, 24 k-points): 69 s (bands at 36 k-points) and 3.2 min (bands at 131 k-points) on 16 vCPUs (Intel Xeon).", "r²SCAN+SOC single point with band energies (36 atoms, 24 k-points, bands at 173 k-points): 2.9 min on 16 vCPUs (Intel Xeon).", "BoltzTraP2, band interpolation and Boltzmann transport, 3 runs (36 atoms, 44 bands): from 26 s (152 irreducible k-points) to 31 s (294 irreducible k-points) on 4 vCPUs (AMD EPYC), summing to 87 s.", "BoltzTraP2, band interpolation and search for valleys (36 atoms, 44 bands, 127 irreducible k-points): 3 s on 4 vCPUs (AMD EPYC).", "Together these used 2.0 vCPU-hours."]}}